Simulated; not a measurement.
{"formula": "Ca2NpO5", "space_group": "C2/c", "property": "orbital make-up of the electronic states", "method": {"name": "r²SCAN+U (U = 1 eV on Np), with Löwdin's projections of the states", "program": "dft", "known_error": "We haven't tested it with a U on an f shell, and without a U another choice of orbitals often changes a share by 10 to 60% of itself, and typically moves a centre by 0.1 eV, or by 0.3 for an early metal's d and 0.7 for a metal's p."}, "notes": ["The DFT code projects the states on free atoms' orbitals, made orthogonal by Löwdin's method, and our own script averages over energy, so counts and shares are approximate.", "A shell's centre is the mean energy of the middle 80% of its filled states, over all its element's atoms, and its marks are the means around their 10% and 90% points. Its count includes its share of the bonds, so a formally empty shell has one too.", "What a shell has below the lowest energy that is counted, as in the 2s bands of N, O and F, is left out, so its count can be short.", "Energies are from the valence-band top, and states are counted down to −12 eV. A shell may have gaps between its marks, so its centre is a mean and needn't be a level. Weight in a distant band can pull a mark far out, and the centre too.", "The U lowers the filled states of the shell that it acts on and raises the empty ones, so these figures depend on its size.", "In reality the 5f states of Np are much changed by spin–orbit coupling and by correlation, which are left out, so their figures are only a rough guide.", "The shares of the highest filled and the lowest empty state are means over any states that are degenerate with them. Those within 0.3 eV can differ, since a flatter band nearby can outweigh that state.", "The rest of the states lies in shells that aren't named, such as most elements' outer s, or in no orbital, as between the atoms. Most metals' empty p shells aren't projected on, so their neighbours' counts and shares take in part of that weight.", "The empty d shell of Ca is projected on for the shares, and not for the counts.", "The d shells of Ca and Np are wide enough to take in part of the neighbours' states, so their weight in the filled states can be too high.", "The remaining notes are on the crystal's structure and ground state.", "The ground state's moments on neptunium are the spins alone, without the orbital moments that spin–orbit coupling brings. The real moments on neptunium, and their order, may be quite different, or they may vanish.", "With spin–orbit coupling a gap in r²SCAN+U is usually too narrow, so it needn't be nearer the real one than the gap without.", "r²SCAN+U can choose the wrong magnetic order, or give one to a crystal that really has none."], "caution": "The crystal's structure or ground state is in some doubt; see the notes after the results.", "values": {"filled_shells": {"Np 6d": {"electrons_per_atom": 1.7, "centre_eV": -3.05, "lower_mark_eV": -3.6, "upper_mark_eV": -2.0}, "Np 5f": {"electrons_per_atom": 3.6, "centre_eV": -1.24, "lower_mark_eV": -2.5, "upper_mark_eV": -0.1}, "O 2p": {"electrons_per_atom": 4.8, "centre_eV": -1.91, "lower_mark_eV": -3.3, "upper_mark_eV": -0.6}}, "shares_within_0.3_eV_of_the_valence_band_top_percent": {"Np 5f": 57, "O 2p": 38, "Ca 3d": 1, "the rest": 4}, "shares_within_0.3_eV_of_the_conduction_band_bottom_percent": {"Np 5f": 86, "O 2p": 10, "Ca 3d": 2, "the rest": 2}, "shares_of_the_highest_filled_state_percent": {"O 2p": 64, "Np 5f": 27, "Ca 3d": 1, "the rest": 7}, "shares_of_the_lowest_empty_state_percent": {"Np 5f": 86, "O 2p": 10, "Ca 3d": 2, "the rest": 2}}, "structure": {"cell": {"a": 11.899, "b": 5.605, "c": 7.928, "beta": 114.48}, "sites": [["Ca", "8f", 0.1375, 0.4997, 0.2563], ["Np", "4a", 0, 0, 0], ["O", "4e", 0, 0.1846, 0.25], ["O", "8f", 0.072, 0.3089, 0.9604], ["O", "8f", 0.1668, 0.1393, 0.6438]], "relaxed_in": "r²SCAN+U (U = 1 eV on Np)", "starting_structure": "a calculated one from the Alexandria database"}, "ground_state": {"method": "r²SCAN+U", "program": "dft", "energy_above_hull_meV_per_atom": 12, "magnetic_order": "antiferromagnetic", "kind_of_order_is_decided_in_this_method": false}, "notes_on_the_results": {"notes": ["The remaining notes are on the crystal's structure and ground state.", "Another structure of this formula, one built by analogy in space group P2_1/c, lies 12 meV per atom below the crystal.", "The magnetic order is undecided, since the lowest states are too close to rank with confidence.", "The gap depends on the order: in r²SCAN+U and on the same k-points, another state, with a net moment of 1.0 μB per formula unit, has a gap that is 0.17 eV narrower.", "The electrons with a U may settle in several states, and this is the lowest that a search found in this cell."]}, "run_times": {"this_property": ["r²SCAN+U single point with density of states, 2 runs (16 atoms, 100 k-points, 968-point k-mesh for the density of states, spin-polarised): 2.8 to 2.9 min each on 16 vCPUs (Intel Xeon).", "Of these, the runs added for the analysis of the shells (methods run: r²SCAN+U) used 46 vCPU-minutes.", "Of these, the runs added for the analysis of the band edges (methods run: r²SCAN+U) used 44 vCPU-minutes.", "A calculation may also rest on runs that weren't added for it."]}}